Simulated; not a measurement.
{"formula": "SrLa2YIr", "space_group": "P4/mmm", "property": "Mössbauer parameters", "of": {"nucleus": "193Ir"}, "method": {"name": "r²SCAN", "program": "dft", "known_error": "These runs use's own PAW data, which differ from the ground state's."}, "notes": ["Spin–orbit coupling is left out, which can move the gradients at and beside Ir. In our tests it moved some heavy elements' by next to nothing, and Bi's in Bi₂Se₃ by over half."], "structure": {"cell": {"a": 5.694, "c": 5.719}, "sites": [["Sr", "1a", 0, 0, 0], ["La", "2e", 0, 0.5, 0.5], ["Y", "1c", 0.5, 0.5, 0], ["Ir", "1d", 0.5, 0.5, 0.5]], "relaxed_in": "r²SCAN", "starting_structure": "a calculated one from the Alexandria database"}, "values": {"sites": {"Ir": {"isomer_shift_mm_per_s": 3.74, "quadrupole_splitting_mm_per_s": -4.26, "Vzz_1e21_V_per_m2": -27.6, "asymmetry": 0, "Vzz_axis": "along c (towards a neighbouring Y)"}}}, "ground_state": {"method": "r²SCAN", "program": "dft", "energy_above_hull_meV_per_atom": null, "magnetic_order": null}, "notes_on_the_results": {"notes": ["The parameters are for atoms at rest. Velocities are for the γ ray of 73 keV. The splitting has the sign of eQVzz, for the ground level's tabulated quadrupole moment Q of +751 mb (Stone, IAEA, INDC(NDS)-0833, 2021).", "By Löwdin's projections in the DFT code, Ir's d orbitals hold 8.08 electrons, and dxy + dx²−y² − (dxz + dyz)/2 − dz² is −0.04, with z along the axis of Vzz. These counts move charge from anions to cations, so they compare only between sites with like neighbours, and to about 0.03 electron. A positive imbalance makes Vzz more positive, but uneven p orbitals, which aren't counted, often outweigh it.", "The isomer shift is against Ir metal, from the density at the nucleus by a straight line that is fitted to the measured shifts of 7 sites. So few sites make the known error itself unsure, and five of them are complex ions, which we calculated in salts of our own choice.", "The remaining notes are on the crystal's structure and ground state.", "We don't give the energy above the hull, which is in doubt."]}, "run_times": {"this_property": ["r²SCAN single point with electric field gradients (5 atoms, 2,000 k-points): 45 s on 4 vCPUs (Intel Xeon).", "r²SCAN single point with electric field gradients on a coarser k-mesh as a check (5 atoms, 1,008 k-points): 34 s on 4 vCPUs (Intel Xeon).", "r²SCAN single point (5 atoms, 432 k-points): 15 s on 4 vCPUs (AMD EPYC).", "Together these used 6.3 vCPU-minutes."]}}